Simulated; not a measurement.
{"formula": "BaYIn2", "space_group": "P4/mmm", "property": "relaxed structure and formation energy", "method": {"name": "r²SCAN", "program": "dft", "known_error": "On alloys and other crystals with few anions or none in our tests, it missed measured formation enthalpies by 0.05 eV per atom and volumes by 1.5% on average. Its competing phases and elements may have used one too. Put on one zero, their energies agreed within 0.13 meV per atom in nine of ten, but about one magnetic run in fifty ended in another state."}, "notes": ["A learned potential took the relaxation's first steps, and DFT finished it. No distortion of lower symmetry was looked for, except any that an order of spins or orbitals brings, so the crystal may be unstable against one.", "The hull is built from a list of measured and predicted phases of these elements, in the same method. Most of those were relaxed by a learned potential and then loosely by DFT, which in a few left the potential's cell as it was.", "In our tests the cohesive energies of 22 transition metals missed by 0.4 eV per atom on average, and a compound carries its elements' errors in proportion.", "The states at the Fermi level are averaged over about 0.1 eV.", "Our list of phases has no other structure of this formula, so none was compared."], "values": {"formation_energy_eV_per_atom": -0.579, "energy_above_hull_meV_per_atom": 24, "cohesive_energy_eV_per_atom": 3.32, "band_gap_eV": 0.0, "states_at_fermi_level_per_eV_per_atom": 0.62, "unenhanced_sommerfeld_coefficient_mJ_per_K2_per_mol_of_atoms": 1.46, "density_g_per_cm3": 5.91, "volume_Å3_per_atom": 32.02, "magnetic_order": "none", "dimensions_of_bonding": 3, "is_polar": false, "nearest_neighbours_Å": {"In–In": 3.25, "Y–In": 3.26, "Ba–In": 3.7}, "neighbours": {"Ba": "8 In at 3.70 Å, 4 Ba at 3.99 Å and 2 Y at 4.03 Å", "Y": "8 In at 3.26 Å, 4 Y at 3.99 Å and 2 Ba at 4.03 Å", "In": "1 In at 3.25 Å, 4 Y at 3.26 Å and 4 Ba at 3.70 Å"}, "lowest_mixture_of_other_formulas": [{"formula": "Y3In2", "space_group": "I4/mcm", "share_of_atoms": 0.417, "formation_energy_eV_per_atom": -0.592, "structure_is_by_analogy": true}, {"formula": "BaIn", "space_group": "Cmcm", "share_of_atoms": 0.333, "formation_energy_eV_per_atom": -0.579, "structure_is_from": "the Materials Project"}, {"formula": "BaIn2", "space_group": "Imma", "share_of_atoms": 0.25, "formation_energy_eV_per_atom": -0.655, "structure_is_from": "the Materials Project"}], "energy_above_that_mixture_meV_per_atom": 24}, "structure": {"cell": {"a": 3.988, "c": 8.051}, "sites": [["Ba", "1a", 0, 0, 0], ["Y", "1b", 0, 0, 0.5], ["In", "2h", 0.5, 0.5, 0.298]], "relaxed_in": "r²SCAN", "before_relaxation": {"source": "a calculated one from the Alexandria database", "space_group": "P4/mmm", "cell": {"a": 3.967, "c": 8.189}, "sites": [["Ba", "1a", 0, 0, 0], ["Y", "1b", 0, 0, 0.5], ["In", "2h", 0.5, 0.5, 0.2945]]}}, "notes_on_the_results": {"notes": ["The formation energy is relative to bcc Ba, hcp Y (ferromagnetic in r²SCAN, unlike the real metal; the moments lower that metal by about 40 meV per Y atom) and tetragonal In.", "The relaxed crystal is itself among the listed phases, one from Alexandria.", "No lower state came from starting with parallel or opposed spins."]}, "run_times": {"relaxation_and_ground_state": ["The learned potential PET-MAD, first guess at the structure, which DFT may not use (4 atoms): 10 s on 4 vCPUs (AMD EPYC).", "r²SCAN single point, 10 runs: from 7 s (4 atoms, 294 k-points, light settings) to 18 s (8 atoms, 150 k-points, spin-polarised, light settings) on 4 vCPUs (AMD EPYC), summing to 2.0 min.", "r²SCAN relaxation (4 atoms, 294 k-points, 5 steps): 13 s on 4 vCPUs (AMD EPYC).", "r²SCAN relaxation (4 atoms, 1,620 k-points, 5 steps): 14 s on 16 vCPUs (AMD EPYC).", "r²SCAN single point with band energies (4 atoms, 384 k-points, bands at 164 k-points): 12 s on 4 vCPUs (AMD EPYC).", "Together these used 14 vCPU-minutes."]}}